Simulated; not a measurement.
{"formula": "NaSrLaF6", "space_group": "P3", "property": "orbital make-up of the electronic states", "method": {"name": "r²SCAN, with Löwdin's projections of the states", "program": "our DFT code", "known_error": "In our tests on 61 crystals, our DFT code and VASP agreed within 0.05 eV on a centre and 1 point on a share nine times in ten, but another choice of orbitals often changes a share by 10 to 60% of itself, and typically moves a centre by 0.1 eV, or by 0.3 for an early metal's d and 0.7 for a metal's p."}, "notes": ["Our DFT code projects the states on free atoms' orbitals, made orthogonal by Löwdin's method, and our own script averages over energy, so counts and shares are approximate.", "A shell's centre is the mean energy of the middle 80% of its filled states, over all its element's atoms, and its marks are the means around their 10% and 90% points. Its count includes its share of the bonds, so a formally empty shell has one too.", "What a shell has below the lowest energy that is counted, as in the 2s bands of N, O and F, is left out, so its count can be short.", "Energies are from the valence-band top, and states are counted down to −12 eV. A shell may have gaps between its marks, so its centre is a mean and needn't be a level. Weight in a distant band can pull a mark far out, and the centre too.", "The shares of the highest filled and the lowest empty state are means over any states that are degenerate with them. Those within 0.3 eV can differ, since a flatter band nearby can outweigh that state.", "The rest of the states lies in shells that aren't named, such as most elements' outer s, or in no orbital, as between the atoms. Most metals' empty p shells aren't projected on, so their neighbours' counts and shares take in part of that weight.", "The empty d shell of Sr is projected on for the shares, and not for the counts.", "The d shells of Sr and La are wide enough to take in part of the neighbours' states, so their weight in the filled states can be too high.", "The f shell of La is empty in the free atom, so its count is mixed in from other states, and its weight in the filled states depends much on the projection.", "r²SCAN puts the empty f levels of La too low, so their share of the lowest empty states can be too high.", "The remaining notes are on the crystal's structure and ground state.", "The gap of a halide in r²SCAN is typically 25 to 35% too narrow, by our tests."], "structure": {"cell": {"a": 6.182, "c": 3.841}, "sites": [["Na", "1a", 0, 0, 0], ["Sr", "1b", "1/3", "2/3", 0.2389], ["La", "1c", "2/3", "1/3", 0.7218], ["F", "3d", 0.0763, 0.6983, 0.737], ["F", "3d", 0.3909, 0.0945, 0.2232]], "relaxed_in": "r²SCAN", "starting_structure": "a calculated one, made by putting other elements into a structure from the Materials Project or the Crystallography Open Database and relaxing it with the learned potential PET-OMat"}, "values": {"filled_shells": {"La 5d": {"electrons_per_atom": 0.9, "centre_eV": -1.78, "lower_mark_eV": -2.3, "upper_mark_eV": -0.8}, "La 4f": {"electrons_per_atom": 0.2, "centre_eV": -1.07, "lower_mark_eV": -1.8, "upper_mark_eV": -0.4}, "F 2p": {"electrons_per_atom": 5.7, "centre_eV": -0.97, "lower_mark_eV": -2.0, "upper_mark_eV": -0.2}}, "shares_within_0.3_eV_of_the_valence_band_top_percent": {"F 2p": 97, "the rest": 2}, "shares_within_0.3_eV_of_the_conduction_band_bottom_percent": {"La 4f": 96, "La 5d": 2, "F 2p": 1}, "shares_of_the_highest_filled_state_percent": {"F 2p": 98, "the rest": 2}, "shares_of_the_lowest_empty_state_percent": {"La 4f": 99, "F 2p": 1}}, "ground_state": {"method": "r²SCAN", "program": "our DFT code", "energy_above_hull_meV_per_atom": 0, "magnetic_order": "none"}, "run_times": {"this_property": ["Our DFT code, r²SCAN single point with density of states, 2 runs (9 atoms, 175 k-points, 1,815-point k-mesh for the density of states): 61 s each on 16 vCPUs (Intel Xeon).", "Of these, the runs added for the analysis of the shells (methods run: r²SCAN) used 16 vCPU-minutes.", "Of these, the runs added for the analysis of the band edges (methods run: r²SCAN) used 16 vCPU-minutes.", "A calculation may also rest on runs that weren't added for it."]}}